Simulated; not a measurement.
{"formula": "LiYbFeF6", "space_group": "P-1", "property": "a calculation that gave no result", "of": {"calculation": "a hybrid functional", "settings": {"hybrid": "HSE06"}}, "method": {"name": "a hybrid functional, for the crystal as relaxed in r²SCAN+U (U = 2.5 eV on Fe)", "program": "dft"}, "notes": ["The remaining notes are on the crystal's structure and ground state.", "The crystal's structure is within 0.1 Å of space group P-31c.", "r²SCAN binds trivalent Yb too weakly, by about 0.6 eV for each Yb atom beyond its usual error, and divalent YbCl₂ by 0.4, in our tests against measurement. It also puts Yb's filled 4f levels too high, which narrows the gap of a compound of divalent Yb or closes it.", "Beside the open 4f shell of trivalent Ce, Eu or Yb, the gap in r²SCAN+U usually opens at the 4f levels, and was 4 to 8 times too narrow in our tests on five oxides.", "r²SCAN+U can choose the wrong magnetic order, or give one to a crystal that really has none.", "With a U, an order of the d orbitals can distort a crystal far more than it really does."], "caution": "The crystal's structure or ground state is in some doubt; see the notes after the results.", "structure": {"cell": {"a": 5.11, "b": 5.141, "c": 9.705, "alpha": 89.83, "beta": 89.95, "gamma": 60.33}, "sites": [["Li", "2i", 0.3353, 0.3293, 0.2502], ["Yb", "1a", 0, 0, 0], ["Yb", "1b", 0, 0, 0.5], ["Fe", "2i", 0.3344, 0.3324, 0.7504], ["F", "2i", 0.0023, 0.3422, 0.3665], ["F", "2i", 0.0035, 0.345, 0.8654], ["F", "2i", 0.3397, 0.0074, 0.134], ["F", "2i", 0.3437, 0.6584, 0.8664], ["F", "2i", 0.3455, 0.6584, 0.3647], ["F", "2i", 0.348, 0.9945, 0.6338]], "relaxed_in": "r²SCAN+U (U = 2.5 eV on Fe)", "starting_structure": "a guess, made by putting other elements into another crystal's structure, and relaxing or resizing it with learned potentials"}, "ground_state": {"method": "r²SCAN+U", "program": "dft", "energy_above_hull_meV_per_atom": 37, "magnetic_order": "antiferromagnetic", "kind_of_order_is_decided_in_this_method": false}, "notes_on_the_results": {"notes": ["The electrons did not reach self-consistency.", "The remaining notes are on the crystal's structure and ground state.", "The crystal's relaxation began in space group P-31c with 18 atoms in the primitive cell, and didn't keep that symmetry.", "One structure of this formula that might lie lower, LiYbFeF₆ (structure by analogy, a second form in space group P-31c, with 18 atoms in its primitive cell), went uncalculated, so the energy above the hull may be too low.", "The magnetic order is undecided, since the lowest states are too close to rank with confidence."]}, "run_times": {"this_calculation": ["r²SCAN+U relaxation, with its SCF unconverged (36 atoms, 240 k-points, spin-polarised): 14 min on 16 vCPUs (AMD EPYC).", "r²SCAN+U relaxation (36 atoms, 240 k-points, spin-polarised, 2 steps): 98 min on 32 vCPUs (Intel Xeon).", "HSE06 single point with band energies, with its SCF unconverged, 4 runs (36 atoms, 16 k-points, bands at 8 k-points, spin-polarised): 2.8 to 7.9 min each on 16 vCPUs, summing to 23 min.", "PBEsol+U single point, 2 runs (36 atoms, 6 k-points, spin-polarised): 10 to 11 min each on 4 vCPUs (AMD EPYC).", "PBEsol+U search for the lowest filling of the orbitals (36 atoms, 6 k-points, spin-polarised, light settings): 4.8 min on 4 vCPUs (AMD EPYC).", "Together these used 64 vCPU-hours."]}}